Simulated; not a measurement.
{"formula": "V2IrB2", "space_group": "Pnnm", "property": "plasma frequency and Fermi velocity", "method": {"name": "r²SCAN", "program": "The DFT code and BoltzTraP2 26.3.1", "known_error": "In our tests on 28 metals, its plasma frequencies missed the measured ones by 13% in the median and were mostly too high, most of all in the magnets Fe and FeSn, at 1.7 and 2.6 times the measured."}, "notes": ["BoltzTraP2 interpolated the bands from 1155 irreducible k-points. The sums over the Fermi surface are at 300 K, without spin–orbit coupling. The plasma frequency is Drude's, unscreened. All electrons are taken to have one mean free path λ, which isn't calculated. Correlations that make electrons heavier are left out."], "values": {"plasma_frequency_eV": 3.42, "rms_fermi_velocity_1e5_m_per_s": 3.07, "resistivity_times_mean_free_path_1e-16_ohm_m2": 13.8, "lowest_plasma_frequency_eV": 2.74, "highest_plasma_frequency_eV": 3.98, "resistivity_times_mean_free_path_along_best_axis_1e-16_ohm_m2": 9.83, "resistivity_times_mean_free_path_along_worst_axis_1e-16_ohm_m2": 20.5}, "structure": {"cell": {"a": 7.134, "b": 9.226, "c": 3.074}, "sites": [["V", "4g", 0.0737, 0.1397, 0], ["V", "4g", 0.3153, 0.8677, 0], ["Ir", "4g", 0.1274, 0.6043, 0], ["B", "4g", 0.3755, 0.2678, 0], ["B", "4g", 0.3854, 0.4604, 0]], "relaxed_in": "r²SCAN", "starting_structure": "a calculated one from the Materials Project"}, "ground_state": {"method": "r²SCAN", "program": "dft", "energy_above_hull_meV_per_atom": 50, "magnetic_order": "none"}, "notes_on_the_results": {"notes": ["The plasma frequency is 3.98 eV along c, 3.41 along b and 2.74 along a, with a root mean square of 3.42. On their own k-mesh, these sums have 0.48 states per eV and atom at the Fermi level.", "The resistivity times λ is 9.83 × 10⁻¹⁶ Ω m² along c, 14.9 along b and 20.5 along a, with a harmonic mean of 13.8."]}, "run_times": {"this_property": ["r²SCAN single point with band energies, 8 runs (20 atoms, 216 k-points): from 10 s (bands at 75 k-points) to 35 s (bands at 578 k-points) on 16 vCPUs (AMD EPYC), summing to 2.9 min.", "BoltzTraP2, band interpolation and Boltzmann transport, 4 runs (20 atoms, 10 bands): from 5 s (75 irreducible k-points) to 13 s (1,155 irreducible k-points) on 4 vCPUs (AMD EPYC), summing to 28 s.", "Together these used 49 vCPU-minutes."]}}